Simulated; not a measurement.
{"formula": "Zr3SeCl7", "space_group": "P3m1", "property": "band gap", "method": {"name": "HSE06, without phonons or spin–orbit coupling", "program": "dft", "known_error": "We have no test on such magnets, and in our tests on 44 magnetic insulators of 3d metals HSE06 missed the measured gap by 0.7 eV on average."}, "notes": ["Whether the gap is direct is judged in the zone of the magnetic cell, which is twice as large as the crystal's primitive cell and folds its bands.", "The remaining notes are on the crystal's structure and ground state.", "r²SCAN+rVV10 can choose the wrong magnetic order, or give one to a crystal that really has none."], "caution": "The crystal's structure or ground state is in some doubt; see the notes after the results.", "structure": {"cell": {"a": 7.231, "c": 6.188}, "sites": [["Zr", "3d", 0.1503, 0.8497, 0], ["Se", "1a", 0, 0, 0.2941], ["Cl", "1b", "1/3", "2/3", 0.7649], ["Cl", "3d", 0.4973, 0.5027, 0.2202], ["Cl", "3d", 0.8324, 0.1676, 0.7501]], "relaxed_in": "r²SCAN+rVV10", "starting_structure": "a calculated one from the Alexandria database"}, "values": {"band_gap_eV": 1.25, "gap_type": "indirect", "least_direct_gap_eV": 1.37, "sizes_of_the_largest_moments_within_atomic_spheres_μB": {"Zr": 0.49}}, "ground_state": {"method": "r²SCAN+rVV10", "program": "dft", "energy_above_hull_meV_per_atom": 3, "band_gap_eV": 0.71, "magnetic_order": "antiferromagnetic"}, "notes_on_the_results": {"notes": ["The remaining notes are on the crystal's structure and ground state.", "In its magnetic order, a distortion shifts atoms by up to 0.01 Å, which is averaged out in the structure that is given."]}, "run_times": {"this_property": ["HSE06 single point with band energies (22 atoms, 18 k-points, bands at 6 k-points, spin-polarised): 71 s on 32 vCPUs (Intel Xeon)."]}}